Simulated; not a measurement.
{"formula": "VP3O9", "space_group": "Cc", "property": "orbital make-up of the electronic states", "method": {"name": "r²SCAN+U (U = 1 eV on V), with Löwdin's projections of the states", "program": "our DFT code", "known_error": "In our tests on eleven compounds of Cr to Ni, VASP's U, which acts on other orbitals than our DFT code's, gave the d states 1 to 9 points more of the valence edge, in one made the lowest empty state another band's, and moved the d states' centre up by up to 0.4 eV and the anion's p down by up to 0.6 in the five where those were compared, while another choice of orbitals often changes a share by 10 to 60% of itself."}, "notes": ["Our DFT code projects the states on free atoms' orbitals, made orthogonal by Löwdin's method, and our own script averages over energy, so counts and shares are approximate.", "A shell's centre is the mean energy of the middle 80% of its filled states, over all its element's atoms, and its marks are the means around their 10% and 90% points. Its count includes its share of the bonds, so a formally empty shell has one too.", "Energies are from the valence-band top, and states are counted down to −12 eV. A shell may have gaps between its marks, so its centre is a mean and needn't be a level. Weight in a distant band can pull a mark far out, and the centre too.", "The U lowers the filled states of the shell that it acts on and raises the empty ones, so these figures depend on its size.", "The shares of the highest filled and the lowest empty state are means over any states that are degenerate with them. Those within 0.3 eV can differ, since a flatter band nearby can outweigh that state.", "The rest of the states lies in shells that aren't named, such as most elements' outer s, or in no orbital, as between the atoms. Most metals' empty p shells aren't projected on, so their neighbours' counts and shares take in part of that weight.", "The remaining notes are on the crystal's structure and ground state.", "In our tests on oxides, the gap in r²SCAN with a U missed measured ones by 0.5 eV on average, and was about as often too wide as too narrow.", "r²SCAN+U can choose the wrong magnetic order, or give one to a crystal that really has none."], "caution": "Some of these results are doubtful; see the notes after them.", "values": {"filled_shells": {"V 3d": {"electrons_per_atom": 3.0, "centre_eV": -2.26, "lower_mark_eV": -7.1, "upper_mark_eV": -0.1}, "P 3p": {"electrons_per_atom": 1.0, "centre_eV": -7.16, "lower_mark_eV": -10.8, "upper_mark_eV": -3.6}, "O 2p": {"electrons_per_atom": 4.8, "centre_eV": -4.71, "lower_mark_eV": -8.2, "upper_mark_eV": -2.4}}, "shares_within_0.3_eV_of_the_valence_band_top_percent": {"V 3d": 77, "O 2p": 19, "P 3p": 1, "the rest": 3}, "shares_within_0.3_eV_of_the_conduction_band_bottom_percent": {"V 3d": 86, "O 2p": 10, "P 3p": 2, "the rest": 2}, "shares_of_the_highest_filled_state_percent": {"V 3d": 73, "O 2p": 24, "P 3p": 1, "the rest": 2}, "shares_of_the_lowest_empty_state_percent": {"V 3d": 87, "O 2p": 8, "P 3p": 3, "the rest": 2}, "other_spins_edge_below_the_valence_band_top_eV": 1.97, "other_spins_edge_above_the_conduction_band_bottom_eV": 1.24, "top_and_bottom_have_opposite_spins": false}, "structure": {"cell": {"a": 13.242, "b": 19.169, "c": 9.473, "beta": 127.19}, "sites": [["V", "4a", 0, 0.0796, 0], ["V", "4a", 0.0034, 0.4116, 0.0035], ["V", "4a", 0.4812, 0.2553, 0.9666], ["P", "4a", 0.1287, 0.1958, 0.303], ["P", "4a", 0.1294, 0.1365, 0.8091], ["P", "4a", 0.146, 0.4728, 0.8382], ["P", "4a", 0.2253, 0.3552, 0.7098], ["P", "4a", 0.2529, 0.3135, 0.2546], ["P", "4a", 0.2653, 0.0197, 0.7743], ["P", "4a", 0.348, 0.1369, 0.6541], ["P", "4a", 0.3522, 0.1978, 0.1529], ["P", "4a", 0.3651, 0.4691, 0.6807], ["O", "4a", 0.0179, 0.214, 0.2987], ["O", "4a", 0.0283, 0.1094, 0.818], ["O", "4a", 0.0476, 0.4644, 0.8666], ["O", "4a", 0.0914, 0.1703, 0.6419], ["O", "4a", 0.0987, 0.163, 0.1381], ["O", "4a", 0.1295, 0.4695, 0.2211], ["O", "4a", 0.1288, 0.3086, 0.5641], ["O", "4a", 0.1343, 0.3374, 0.083], ["O", "4a", 0.1534, 0.0183, 0.1232], ["O", "4a", 0.1548, 0.4007, 0.7652], ["O", "4a", 0.22, 0.2609, 0.3525], ["O", "4a", 0.2177, 0.1445, 0.4625], ["O", "4a", 0.2171, 0.1897, 0.9669], ["O", "4a", 0.2282, 0.076, 0.8579], ["O", "4a", 0.2639, 0.4083, 0.6202], ["O", "4a", 0.2824, 0.4761, 0.0251], ["O", "4a", 0.3285, 0.0616, 0.7017], ["O", "4a", 0.3343, 0.2702, 0.2151], ["O", "4a", 0.3403, 0.3667, 0.3878], ["O", "4a", 0.34, 0.324, 0.873], ["O", "4a", 0.3565, 0.1887, 0.7781], ["O", "4a", 0.3678, 0.0209, 0.4307], ["O", "4a", 0.374, 0.1422, 0.278], ["O", "4a", 0.3978, 0.499, 0.8497], ["O", "4a", 0.4524, 0.2095, 0.1293], ["O", "4a", 0.4557, 0.1355, 0.6435], ["O", "4a", 0.4736, 0.4459, 0.6845]], "relaxed_in": "r²SCAN+U (U = 1 eV on V)", "starting_structure": "a measured one from the Crystallography Open Database"}, "ground_state": {"method": "r²SCAN+U", "program": "our DFT code", "energy_above_hull_meV_per_atom": 0, "magnetic_order": "ferromagnetic", "kind_of_order_is_decided_in_this_method": false}, "notes_on_the_results": {"notes": ["What a shell has below the lowest energy that is counted, as in the 2s bands of N, O and F, is left out, so its count can be short. That limit may run through a band here, so the marks and centres of P 3p may depend on it.", "The remaining notes are on the crystal's structure and ground state.", "The magnetic order is undecided, since the lowest states are too close to rank with confidence.", "The electrons with a U may settle in several states, and this is the lowest that a search found in this cell."]}, "run_times": {"this_property": ["Our DFT code, r²SCAN+U single point with density of states (78 atoms, 3×3×3 k-mesh, 7×7×7 k-mesh for the density of states, spin-polarised): 31 min on 16 vCPUs (AMD EPYC)."]}}